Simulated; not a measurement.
{"formula": "MnRhTiS4", "space_group": "Cm", "property": "band gap", "method": {"name": "HSE06, without phonons or spin–orbit coupling", "program": "dft", "known_error": "In our tests HSE06 and r²SCAN disagreed on which magnets are half-metals, as on Co₂MnSi and Co₂FeSi, and we have no test of one spin's gap against measurement."}, "notes": ["HSE06 exaggerates a metal's splitting of the spins, and can make a half-metal of one that really has no such gap, or no moments.", "The calculation keeps the crystal's symmetry, so it could miss a gap that needs orbitals or charges to order, or atoms to pair.", "Spin–orbit coupling, which is left out, can open a gap in a partly filled 4d or 5d shell.", "The remaining notes are on the crystal's structure and ground state.", "Without a U, r²SCAN can turn an insulating sulfide or selenide with moments into a metal, as r²SCAN did GaV₄S₈ in our tests, though most such metals had no gap in HSE06 either.", "r²SCAN can give a metal moments that are too large, or that the real one lacks, and can choose the wrong order."], "values": {"band_gap_eV": 0.0, "gap_of_one_spin_eV": 1.42}, "structure": {"cell": {"a": 12.959, "b": 3.466, "c": 5.922, "beta": 115}, "sites": [["Mn", "2a", 0, 0, 0], ["Rh", "2a", 0.2566, 0, 0.2907], ["Ti", "2a", 0.7417, 0, 0.6902], ["S", "2a", 0.1157, 0, 0.4576], ["S", "2a", 0.3565, 0, 0.0141], ["S", "2a", 0.6401, 0, 0.9884], ["S", "2a", 0.8785, 0, 0.5364]], "relaxed_in": "r²SCAN", "starting_structure": "a calculated one from the Open Quantum Materials Database"}, "ground_state": {"method": "r²SCAN", "program": "dft", "energy_above_hull_meV_per_atom": 57, "band_gap_eV": 0.0, "magnetic_order": "ferrimagnetic"}, "notes_on_the_results": {"notes": ["It is a half-metal in HSE06: the majority spin has a gap of 1.42 eV, with the Fermi level about 1.1 eV above the gap's lower edge.", "In r²SCAN it isn't a half-metal."]}, "run_times": {"this_property": ["HSE06 single point with band energies, 2 runs (7 atoms, 135 k-points, bands at 12 k-points, spin-polarised): 5.0 to 6.6 min each on 16 vCPUs (AMD EPYC).", "PBEsol+U single point, 2 runs (7 atoms, 36 k-points, spin-polarised): 8 s each on 4 vCPUs (AMD EPYC).", "PBEsol+U search for the lowest filling of the orbitals (7 atoms, 36 k-points, spin-polarised, light settings): 68 s on 4 vCPUs (AMD EPYC).", "Together these used 3.2 vCPU-hours."]}}